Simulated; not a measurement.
{"defect": "a dangling bond on N, backed by three Ga", "passivant": "F", "place": "1.3 Å into the GaN from interface 2, the N face, (000-1), of GaN under Al₂O₃", "stack": "Al₂O₃ on GaN(0001)", "series": ["one dangling bond's passivants (at H168, a dangling bond on N, backed by three Ga) in a stack of Al₂O₃ on GaN(0001), by the passivant", "F on the dangling bonds in a stack of Al₂O₃ on GaN(0001)", "F, at the dangling bond that H168 leaves in a stack of Al₂O₃ on Al₀.₂₅Ga₀.₇₅N(0001), and in stacks of the same bonding, by the channel's share of Al"], "model": "The clean cell has 285 atoms and is 11.5 × 11.5 Å in the plane. It repeats 13 Å of GaN and 11 Å of amorphous Al₂O₃, with no vacuum. The cell is a periodic stack of 13 Å of GaN(0001), at its own r²SCAN lattice in the plane, and 11 Å of amorphous Al₂O₃, of about 3.2 g/cm³. The channel's two faces have 14 Ga–O, 12 N–Al, 3 N–H and 1 Ga–H bonds. The film has just enough oxygen to close every shell. The learned potentials NEP89 and PET-MAD melted the film and cooled it over about 110 ps, with restraints that kept the faces' chosen bonds, the layers and a small dipole, and hindered its crystallising. It was chosen from several such quenches for a clean gap and a weak field in the channel, in r²SCAN. r²SCAN made and undid 24 defects in it, to let it settle, and relaxed its atoms and its period. A real interface has many local structures, and this is only one model. The disorder of so small a cell leaves a built-in field of about 0.9 V/nm in the film, in HSE06, which shifts its levels with depth. The Al₂O₃ has partly ordered, following the crystal, with its O in five planes, so it is no true glass, though its band edges are taken as the glass's.", "method": "Plane-wave PAW DFT in our DFT code, with waves that fade out about a cutoff of 510 eV and end at 561, the one k-point (¼, ¼, ¼) and 0.01 eV of Gaussian smearing. The meta-GGA r²SCAN and the screened hybrid HSE06 each relaxed all the atoms, at a fixed lattice. The learned potential PET-MAD, which knows no charge, relaxed 12 starts of the bare defect and 40 with the passivant, and proposed their forms. Rough neutral single points, and then the relaxed states' orbitals, suggested which charges could be stable with the Fermi level between about -1.5 and 4.0 eV on HSE06's scale below. No charge past ±4 was tried, nor past ±2 in a cell that differs from the clean one only by an O atom or an added H. r²SCAN relaxed the likeliest forms, and any that were built by rule, with the charge +3, +2, +1, 0 or −1 when bare and +2, +1, 0, −1 or −2 with the passivant. In each charge that the passivated one held, it also relaxed any new form among the lowest two that another learned potential found from those forms and 32 or more distortions. For the passivated defect that search had two rounds, whose starts and forms are counted together, repeats included. The second had more and other distortions, and handed up to twice as many forms to r²SCAN. HSE06 relaxed the lowest of them, and further starts. Each charge's lowest state was then solved again with a free spin and a search for lower electronic states. A charge counts only if it stays at the defect, and its periodic images are removed by this study's own solution of Komsa and Pasquarello's model for layered dielectrics. The single points are only of the charges that HSE06 holds. So small a cell can't show a shallow level. A layer's band edges are calculated apart, in the same functional on a k-mesh, and lined up by the potential at its inner atoms. They are the bulk material's, and lack a thin layer's confinement, though a monolayer's are those of the lone sheet. A crystal's have r²SCAN's shift from spin–orbit coupling, which nothing else has, and a glass's lie in the tails of its bands. No energy has vibrations or temperature.", "known_errors": "Against 10 measured activation energies of H₂'s reaction with dangling bonds and of the H's loss, with zero-point terms, HSE06 was 0.35 eV off on average (16% of their size). That missed our marks, but beat predicting no change between like cases. The others' mean misses were: HISS 0.36 eV (17%), r²SCAN 0.39 eV (18%). At the Si and Ge of a channel, its barriers counted from H₂ in the gas were on average 0.33 eV too low (21%), and its energies to free an H atom 0.48 eV too high (18%). Some of the measured barriers count from H₂ dissolved in the oxide, which could move that first error by 0.1 eV (6%) either way. Those are all in Si, SiGe, SiC or SiO₂, and no other material's, passivant's or step's energy was checked. r²SCAN's anharmonic X–H stretches were on average 2.6% from 12 measured ones, some of them on free surfaces. That failed our check, as it did no better between like cases than predicting no change. Against 10 measured levels of dangling bonds at Si and SiC under SiO₂, HSE06 was 0.58 eV off on average (28% of the gap). That failed our check, as it did no better between like cases than predicting no change. On Si its +1/0 levels were on average 0.31 eV too low (28%), and its 0/−1 levels 0.13 eV too high (12%). On SiC those of a C adatom over a second-layer C, which may not be the measured centre, were 2.01 eV too high (62%). On the hollow site, which was tried afterwards, its +1/0 level was 0.43 eV too low (13%), and its 0/−1 level 0.92 eV too high (28%). Against 46 measured levels of main-group defects in bulk crystals, placed in the middle of such stacks' channels, HSE06 gave a value for 43, and was 0.13 eV off on average (7% of the gap). That missed our marks, but beat predicting no change between like cases. Against 24 measured levels of transition metals placed likewise, HSE06 was 0.18 eV off on average (13% of the gap). That passed our check. Against 9 measured levels in insulators, which are less surely assigned, HSE06 gave a value for 7, and was 0.54 eV off on average (8% of the insulator's calculated gap), mostly too low. That missed our marks, but beat predicting no change between like cases. Against 36 measured valence offsets at insulators, HSE06 was 0.73 eV off on average (36% of their size), mostly too low. That missed our marks, but beat predicting no change between like cases. HSE06's isotropic hyperfine couplings were a median of 22% from 9 measured ones. That missed our marks, but beat predicting no change between like cases. This stack's HSE06 barrier for holes from GaN into amorphous Al₂O₃, at its (0001) face, is 0.65 eV (60%) under the median of 5 laboratories' measurements, which span 1.4 eV. This stack's HSE06 barrier for holes from GaN into amorphous Al₂O₃, at its (000-1) face, is 0.56 eV (28%) under one laboratory's measurement. This stack's HSE06 barrier for electrons from GaN into amorphous Al₂O₃, at its (0001) face, is 0.40 eV (18%) under one laboratory's measurement. A 4×4 k-mesh moved r²SCAN's formation energies of seven defects by up to 0.03 eV (about 1%) in a stack on Si that is 12 Å wide, and a Si vacancy's by 0.18 eV (about 5%) in one of 11 Å. The search for forms had one round unless the method says two, and it can miss a lower one, above all in a glass. After one round, a harder search put some charge over 0.1 eV lower in r²SCAN in 18 of 70 random defects, by 0.55 eV on average (19% of those formation energies) and up to 1.3. After two, a third round did so in 8 of 50 others, by 0.47 eV on average (23% of those formation energies) and up to 1.0. A state with fewer than two unpaired electrons had our DFT code's light search for lower electronic states, and its standard one lowered none of 180 such states. In 139 defects, VASP's r²SCAN levels on the same structures differed by 0.02 eV on average (0.8% of the first layer's HSE06 gap). In 73 cases drawn at random, a wider search from another seed found a passivated form over 0.1 eV lower in r²SCAN for 21, by up to 3.44 eV (74% of its binding energy). In 69 cases, VASP's r²SCAN binding energy on the same structures differed by 0.03 eV on average (0.5%).", "notes": ["The stack was built round an H atom at this site, so a larger passivant may have less room than one that was there as the insulator grew.", "In each charge the search preferred forms in which the passivant stays as a cap on that atom. One with other bonds can be lower.", "In HSE06's charge −1 the passivant has left the defect's own atoms, and bonds to Al179 and Al259.", "In HSE06's charge −2 the passivant has left the defect's own atoms, and bonds to Al179 and Al259.", "The lone interstitial: In HSE06's charge +1 it brings the new bonds N14–Ga59, Ga59–F286 and N74–F286. In HSE06's charge −1 it brings the new bonds Ga49–F286, Ga58–F286 and Ga59–F286.", "Where a charge has rebonded, that goes into its binding and reaction energies too.", "With the passivant: In HSE06's charge −1 and −2 every held start rebonded, so that the defect left the site at which it was made, or spread into the glass. A level to a charge that stayed includes that rearrangement, which needn't be undone when the carrier returns.", "With the passivant: In charge −2 it lies 0.1 Å into the GaN from interface 2, the N face, (000-1), of GaN under Al₂O₃."], "conventions": "Edges, levels and orbitals count from each functional's own valence edge of GaN, where that layer comes nearest to the bare defect, though a lone interstitial inside that layer counts from the edge at its own place. A built-in field makes that edge vary with depth, which moves any energy that changes the charge. A binding energy is what it takes to remove the passivant, and a reaction energy is negative where passivation gives energy off. An energy at an edge or at mid-gap has the Fermi level there in GaN, and each defect in its lowest held charge. Atoms keep their numbers in the clean stack, added ones follow those, and z runs across the layers. Each near atom is at its periodic image nearest the defect, so a bond may cross the cell's edge. An IAO charge is an atom's charge in our DFT code's intrinsic atomic orbitals.", "band_edges_eV": {"HSE06": {"GaN": {"valence": 0.0, "conduction": 3.21}, "amorphous Al₂O₃": {"valence": -1.45, "conduction": 3.98}}, "HISS": {"GaN": {"valence": 0.0, "conduction": 4.06}, "amorphous Al₂O₃": {"valence": -1.72, "conduction": 4.79}}, "TASK": {"GaN": {"valence": 0.0, "conduction": 3.11}, "amorphous Al₂O₃": {"valence": -1.28, "conduction": 4.83}}, "r²SCAN": {"GaN": {"valence": 0.0, "conduction": 2.36}, "amorphous Al₂O₃": {"valence": -1.18, "conduction": 3.19}}, "G₀W₀ from HSE06, in the bulk crystal, on HSE06's scale, with no like correction to the defect's levels": {"known_error": "G₀W₀'s edges aren't shown to be better than the hybrids'. It has no vertex terms or vibrations, its gap of Si is 1.41 eV, or 26% over the 1.12 measured at room temperature, and a start from r²SCAN made seven crystals' gaps 6 to 15% narrower.", "GaN": {"valence": -0.8, "conduction": 3.11}}}, "binding_energy_eV": {"against a free F atom": {"with both in charge 0": {"HSE06": 2.33, "HISS": 2.27, "r²SCAN": 2.44}, "with both in charge −1": {"HSE06": 2.52, "HISS": 2.67, "r²SCAN": 2.86}, "at the valence edge": {"HSE06": 2.33, "HISS": 2.27, "r²SCAN": 2.44}, "at mid-gap": {"HSE06": 2.52, "HISS": 2.67, "r²SCAN": 2.86}, "at the conduction edge": {"HSE06": 3.72, "HISS": 4.24, "r²SCAN": 3.74}}, "against interstitial F, as found at one place 5.1 Å into the GaN": {"at the valence edge, where HSE06 gives that the charge +1": {"HSE06": 2.04, "r²SCAN": 2.48}, "at mid-gap, where HSE06 gives that the charge −1": {"HSE06": 2.24, "r²SCAN": 2.07}, "at the conduction edge, where HSE06 gives that the charge −1": {"HSE06": 1.83, "r²SCAN": 1.76}}}, "reaction_energy_at_mid-gap_eV": {"exchanging atoms with F₂ molecules": {"HSE06": -1.74, "HISS": -2.02, "r²SCAN": -2.01}, "from HF, giving off 1/2 H₂": {"HSE06": 1.16, "HISS": 1.02, "r²SCAN": 0.81}}, "effect on the gap of GaN": {"bare, it has a deep level in the gap; with the passivant, it has a deep level in the gap, with a charge that has rebonded": ["HSE06", "HISS", "TASK", "r²SCAN"]}, "lowest_held_charges_as_the_Fermi_level_rises_through_that_gap": {"bare": {"HSE06": ["0", "−1"], "HISS": ["0", "−1"], "TASK": ["0", "−1"], "r²SCAN": ["0", "−1"]}, "passivated": {"HSE06": ["0", "−1", "−2"], "HISS": ["0", "−1", "−2"], "TASK": ["0", "−1", "−2"], "r²SCAN": ["0", "−1", "−2"]}}, "charge_transition_levels_eV": {"bare": {"0/−1": {"HSE06": 1.49, "HISS": 1.93, "TASK": 0.95, "r²SCAN": 0.96}}, "passivated": {"0/−1": {"HSE06": 1.29, "HISS": 1.52, "TASK": 0.45, "r²SCAN": 0.53}, "−1/−2": {"HSE06": 2.01, "HISS": 2.49, "TASK": 1.49, "r²SCAN": 1.49}}}, "agreement_of_the_functionals": {"spread_of_the_binding_energy_at_mid-gap": "0.34 eV, or 13% of HSE06's binding energy", "all_give_the_reaction_with_the_elements_one_sign": true}, "bare_at_mid-gap_in_HSE06": [{"charge": "−1", "net_spin_moment_mu_B": 0, "atoms": [{"atom": "N6", "bonds_angstrom": {"Ga24": 1.854, "Ga20": 1.859, "Ga27": 1.86}, "bond_angles_degrees": [113.5, 113.5, 115.2], "iao_charge": -0.91, "iao_charge_in_the_clean_stack": -0.82}], "largest_move_of_a_host_atom_angstrom": {"within 5 Å": 0.12, "beyond": 0.04}, "localised_orbitals": [{"eV": 0.96, "spin": "both", "filling": 1.0, "share_on_the_near_atoms": 0.91, "largest_shares": {"N6": 0.63}}], "included_correction_for_periodic_images_eV": 0.11}], "passivated_in_HSE06": [{"charge": "0", "net_spin_moment_mu_B": 0, "atoms": [{"atom": "F286", "bonds_angstrom": {"N6": 1.437}, "iao_charge": -0.2}, {"atom": "N6", "bonds_angstrom": {"F286": 1.437, "Ga24": 1.966, "Ga20": 1.973, "Ga27": 1.99}, "bond_angles_degrees": [98.7, 100.2, 110.7, 113.7, 115.2, 115.8], "iao_charge": -0.4, "iao_charge_in_the_clean_stack": -0.82}], "new_bonds_angstrom": {"N6–F286": 1.44}, "largest_move_of_a_host_atom_angstrom": {"within 5 Å": 0.22, "beyond": 0.04}, "included_correction_for_periodic_images_eV": 0.0}, {"charge": "−1", "net_spin_moment_mu_B": 1, "atoms": [{"atom": "F286", "bonds_angstrom": {"Al179": 1.844, "Al259": 2.097}, "bond_angles_degrees": [99.3], "iao_charge": -0.53}, {"atom": "N6", "bonds_angstrom": {"Ga20": 1.924, "Ga27": 1.928, "Ga24": 1.931}, "bond_angles_degrees": [116.7, 117.1, 120.4], "iao_charge": -0.57, "iao_charge_in_the_clean_stack": -0.82}], "new_bonds_angstrom": {"Al178–O217": 2.18, "Al179–F286": 1.84, "O219–Al251": 2.07, "Al259–F286": 2.1}, "largest_move_of_a_host_atom_angstrom": {"within 5 Å": 0.78, "beyond": 0.27}, "hirshfeld_spins": {"N6": 0.76}, "hyperfine_couplings_MHz": [{"atom": "F286", "isotope": "F-19", "isotropic": 108.4, "principal_values": [60.8, 61.3, 203.0]}, {"atom": "N6", "isotope": "N-14", "isotropic": 36.2, "principal_values": [-4.4, -4.3, 117.2]}, {"atom": "Ga20", "isotope": "Ga-69", "isotropic": -103.3, "principal_values": [-105.7, -103.3, -100.9]}, {"atom": "Ga27", "isotope": "Ga-69", "isotropic": -100.3, "principal_values": [-103.0, -100.6, -97.2]}], "localised_orbitals": [{"eV": 2.75, "spin": "down", "filling": 0.0, "share_on_the_near_atoms": 0.92, "largest_shares": {"N6": 0.68}}], "included_correction_for_periodic_images_eV": 0.1, "near_atoms_angstrom": {"N6": [-0.13, -0.14, 0.86], "F286": [1.16, 0.5, -1.25], "Ga24": [1.67, 0.44, 1.22], "Ga20": [-1.51, 1.2, 1.02], "Ga27": [-0.53, -2.0, 1.17], "O249": [-1.89, -0.75, -2.0], "O216": [1.51, -1.87, -1.74], "N10": [2.13, 2.18, 0.54], "N15": [2.94, -0.87, 0.63], "N7": [-1.06, 2.94, 0.33], "Al259": [2.8, -0.8, -1.21], "Al179": [2.07, 2.11, -1.36], "N2": [-3.23, 0.6, 0.31], "N9": [-2.31, -2.4, 0.54], "N35": [-1.47, 1.15, 3.03], "O219": [0.63, 2.93, -1.93], "N39": [1.66, 0.39, 3.17], "Ga51": [-0.13, -0.12, 3.7], "N42": [-0.56, -1.93, 3.13]}}, {"charge": "−2", "net_spin_moment_mu_B": 0, "atoms": [{"atom": "F286", "bonds_angstrom": {"Al179": 1.817, "Al259": 2.028}, "bond_angles_degrees": [101.7], "iao_charge": -0.53}, {"atom": "N6", "bonds_angstrom": {"Ga20": 1.845, "Ga27": 1.845, "Ga24": 1.852}, "bond_angles_degrees": [116.0, 116.5, 119.6], "iao_charge": -0.92, "iao_charge_in_the_clean_stack": -0.82}], "new_bonds_angstrom": {"Al178–O217": 2.18, "Al179–F286": 1.82, "O219–Al251": 2.03, "Al259–F286": 2.03}, "largest_move_of_a_host_atom_angstrom": {"within 5 Å": 0.83, "beyond": 0.28}, "localised_orbitals": [{"eV": 1.46, "spin": "both", "filling": 1.0, "share_on_the_near_atoms": 0.9, "largest_shares": {"N6": 0.64}}], "included_correction_for_periodic_images_eV": 0.41}], "charges_tried_and_not_held_with_the_passivant": {"r²SCAN": {"+2": "a hole lay in the stack's own filled states, wholly or in part", "+1": "a hole lay in the stack's own filled states, wholly or in part"}}, "run_times": ["r²SCAN relaxation in our DFT code, 24 runs (284 to 286 atoms): 92 to 1,877 s each on 16 vCPUs (AMD EPYC, Intel Xeon, Intel Xeon 6975P-C).", "search of the defect's forms with the learned potential PET-MAD, 5 runs (284 to 286 atoms): 130 to 441 s each on 16 vCPUs (AMD EPYC, Intel Xeon).", "r²SCAN single point with a search for lower states in our DFT code, 8 runs (284 to 286 atoms): 141 to 985 s each on 16 vCPUs (AMD EPYC, Intel Xeon).", "r²SCAN rough single points on the proposed forms in our DFT code, 8 runs (284 to 286 atoms): 152 to 321 s each on 16 vCPUs (AMD EPYC 9755, Intel Xeon, Intel Xeon 6975P-C).", "HSE06 relaxation in our DFT code, 2 runs (284 to 285 atoms): 342 to 488 s each on 16 vCPUs (AMD EPYC, Intel Xeon).", "HSE06 single point with a search for lower states in our DFT code (285 atoms): 611 s on 32 vCPUs (AMD EPYC).", "HSE06 relaxation in our DFT code (284 atoms): 686 s on 32 vCPUs (Intel Xeon).", "HSE06 relaxation in our DFT code, 7 runs (284 to 286 atoms): 16 to 33 s each on one H100.", "HSE06 single point with a search for lower states in our DFT code, 9 runs (284 to 286 atoms): 39 to 53 s each on one H100.", "HISS single point with a search for lower states in our DFT code, 5 runs (284 to 285 atoms): 53 to 104 s each on one H100.", "HISS single point with a search for lower states in our DFT code (285 atoms): 607 s on 32 vCPUs (AMD EPYC).", "TASK single point with a search for lower states in our DFT code, 5 runs (284 to 285 atoms): 13 to 19 s each on one H100.", "TASK single point with a search for lower states in our DFT code (285 atoms): 132 s on 16 vCPUs (AMD EPYC).", "r²SCAN relaxation in our DFT code, 21 runs (285 to 286 atoms): 11 to 27 s each on one H100.", "relaxations with a learned potential, and not DFT, 12 runs (285 to 286 atoms): 5 to 21 s each on one shared H100.", "r²SCAN single point with a search for lower states in our DFT code, 3 runs (285 atoms): 14 to 22 s each on one H100."]}